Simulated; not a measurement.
{"formula": "AuInSnSe3", "space_group": "Cmcm", "property": "Seebeck coefficient against doping and temperature", "of": {"carriers": "holes"}, "method": {"name": "Boltzmann equation at a constant relaxation time, on r²SCAN's bands with spin–orbit coupling and without rVV10", "program": "The DFT code and BoltzTraP2 26.3.1", "known_error": "In our tests on 18 doped crystals with gaps under 1 eV in r²SCAN, it missed 76 measured coefficients by 24 μV/K in the median, and nine in ten by under 100. Our checks add no k-points between the lines that a note describes, so a value can occasionally be off by several times what they show, above all where many bands cross near an edge, as in a supercell."}, "notes": ["The undoped values hang on the gap, and the coefficient above all on the assumption that electrons and holes have the same relaxation time. At 300 K they hold only for a perfect crystal, since a real one's defects can outnumber so few carriers.", "Each mass is that of one parabolic band with as many holes and the same conductivity or Seebeck coefficient. Those are of the holes alone, and count the undoped crystal's own among them.", "The values without an axis are for grains of all orientations side by side.", "While one sign of carrier conducts, the coefficient depends on how the relaxation time changes with energy, and not on its length. The second set of values has scattering in proportion to the density of states, which in doped crystals missed measurements by more, nearly always falling short, and sometimes had the wrong sign.", "The highest power factor is sought among the dopings of 10¹⁷ to 10²¹ per cm³ that give the coefficient the carriers' own sign, and leave the Fermi level within 0.5 eV of the gap.", "Doping only moves the Fermi level in the static crystal's bands, which is crude at 10²¹ per cm³. Phonon drag and polarons are left out, and whether the crystal can be so doped or so heated isn't calculated."], "caution": "Some of these results are doubtful; see the notes after them.", "values": {"net_doping_per_cm3": [1e+18, 1e+19, 1e+20, 1e+21], "seebeck_coefficient_microvolt_per_K": {"300 K": [437, 245, 88, 18], "600 K": [null, 306, 145, 38], "900 K": [null, 124, 179, 61]}, "seebeck_coefficient_with_scattering_by_density_of_states_microvolt_per_K": {"300 K": [381, 192, 61, -4], "600 K": [178, 266, 110, -9], "900 K": [105, 172, 140, -5]}, "seebeck_coefficient_by_axis_microvolt_per_K": {"a": {"300 K": [null, null, 110, 25], "600 K": [null, null, null, 56], "900 K": [null, null, null, 90]}, "b": {"300 K": [438, 246, 86, 13], "600 K": [260, 312, 137, 27], "900 K": [123, 203, 170, 45]}, "c": {"300 K": [425, 232, null, 16], "600 K": [null, null, null, null], "900 K": [null, null, 170, null]}}, "conductivity_over_relaxation_time_1e18_per_ohm_m_s": {"300 K": [0.08, 0.79, 6.9, 37], "600 K": [0.22, 0.72, 6.3, 36], "900 K": [1.2, 1.3, 5.8, 35]}, "conductivity_over_relaxation_time_by_axis_1e18_per_ohm_m_s": {"a": {"300 K": [null, null, 3.6, 38], "600 K": [0.17, null, null, 38], "900 K": [0.98, 0.99, null, 38]}, "b": {"300 K": [0.13, 1.3, 11, 43], "600 K": [0.3, 1.2, 10, 43], "900 K": [1.5, 1.8, 8.9, 42]}, "c": {"300 K": [0.075, 0.73, null, 29], "600 K": [0.21, null, null, 27], "900 K": [1.1, 1.2, 4.5, 25]}}, "undoped_seebeck_coefficient_microvolt_per_K": {"300 K": null, "600 K": null, "900 K": null}, "undoped_seebeck_coefficient_with_scattering_by_density_of_states_microvolt_per_K": {"300 K": 93, "600 K": null, "900 K": 94}, "undoped_seebeck_coefficient_by_axis_microvolt_per_K": {"a": {"300 K": null, "600 K": null, "900 K": null}, "b": {"300 K": 388, "600 K": 169, "900 K": 110}, "c": {"300 K": null, "600 K": null, "900 K": null}}, "undoped_conductivity_over_relaxation_time_1e18_per_ohm_m_s": {"300 K": 0.0025, "600 K": 0.21, "900 K": 1.2}, "undoped_conductivity_over_relaxation_time_by_axis_1e18_per_ohm_m_s": {"a": {"300 K": 0.0021, "600 K": 0.18, "900 K": 0.99}, "b": {"300 K": 0.0029, "600 K": 0.26, "900 K": 1.4}, "c": {"300 K": 0.0025, "600 K": 0.2, "900 K": 1.1}}, "undoped_carriers_of_each_sign_per_cm3": {"300 K": 1.6e+16, "600 K": 1.6e+18, "900 K": 1e+19}, "fermi_level_below_the_valence_band_top_eV": {"300 K": [-0.07, 0.0, 0.1, 0.47], "600 K": [-0.15, -0.07, 0.08, 0.45], "900 K": [-0.15, -0.12, 0.05, 0.43]}, "conductivity_mass_in_electron_masses": {"300 K": [0.35, 0.36, 0.41, 0.77], "600 K": [0.4, 0.41, 0.45, 0.78], "900 K": [0.46, 0.46, 0.49, 0.81]}, "seebeck_mass_in_electron_masses": {"300 K": [0.65, 0.65, 0.67, 0.59], "600 K": [null, 0.64, 0.63, 0.63], "900 K": [null, 0.62, 0.61, 0.69]}, "highest_power_factor_over_relaxation_time_1e10_W_per_m_K2_s": {"300 K": 6.1, "600 K": null, "900 K": null}, "doping_at_that_power_factor_per_cm3": {"300 K": 4e+19, "600 K": null, "900 K": null}, "seebeck_coefficient_at_that_power_factor_microvolt_per_K": {"300 K": 138, "600 K": null, "900 K": null}, "gap_of_these_bands_eV": 0.35}, "structure": {"cell": {"a": 3.977, "b": 14.093, "c": 10.732}, "sites": [["Au", "4c", 0, 0.339, 0.25], ["In", "4a", 0, 0, 0], ["Sn", "4c", 0, 0.6898, 0.25], ["Se", "4c", 0, 0.0508, 0.25], ["Se", "8f", 0, 0.3671, 0.0232]], "relaxed_in": "r²SCAN+rVV10", "starting_structure": "a calculated one from the Open Quantum Materials Database"}, "ground_state": {"method": "r²SCAN+rVV10", "program": "dft", "energy_above_hull_meV_per_atom": 29, "magnetic_order": "none"}, "notes_on_the_results": {"notes": ["The undoped crystal's own electrons and holes change the coefficient by 10 μV/K or more up to 10¹⁹ per cm³ at 600 K and up to 10¹⁹ at 900 K, and the second set's often at heavier doping and lower temperature too. Those values hang on the gap, and on giving electrons and holes the same relaxation time. r²SCAN usually makes a gap too narrow. HSE06 gives these bands a gap of 0.63 eV.", "The bands have a gap of 0.35 eV, against a gap of 0.41 eV without spin–orbit coupling.", "Within 0.3 eV of their top, the valence bands have maxima at a point near k = (0, 0, 0.28) (2 valleys). Here k is in the reciprocal axes of the conventional cell. Valleys with a barrier of under 15 meV between them count as one. Where two bands cross, the interpolation can make the crossing look like a valley.", "The sums count the calculated bands' states within 1.2 eV of the band edges, with BoltzTraP2's limit on the Fermi function's argument (fd._FD_XMAX) set to 60. For the second set, our script finds the mean squared velocity at each energy in bins of 0.005 meV, on up to eight randomly shifted k-meshes.", "BoltzTraP2 interpolated the bands from 939 k-points that symmetry leaves distinct, and misses further points near the edges by about 1 meV. The crystal's lattice planes lie up to 10.7 Å apart, so each k-point near a band edge was put on a line of 12 across the zone, at right angles to those planes. As a check, the sums were repeated with lines of half as many, and with a Fourier series that is smoother from one line to the next, each time with other random shifts. That changes the given tables of Seebeck coefficients and conductivities by 5% or less, with a coefficient's size taken as at least 86 μV/K and at most 500. Any that it changes by over 5%, or doesn't give, is null, as is an axis's coefficient wherever its conductivity is. So is any mass or power factor that rests on one, or itself changes by over 10%, or whose best doping isn't settled. A Seebeck mass is also null where the coefficient is under 10 μV/K in size.", "The remaining notes are on the crystal's structure and ground state.", "In r²SCAN+rVV10, a gap as narrow as this crystal's is often half the real one, or less."]}, "run_times": {"this_property": ["r²SCAN single point, 2 runs (12 atoms): 16 s (48 k-points) and 24 s (144 k-points) on 4 vCPUs (AMD EPYC).", "r²SCAN single point with band energies (12 atoms, 96 k-points, bands at 100 k-points): 13 s on 16 vCPUs (AMD EPYC).", "r²SCAN single point with band energies, 2 runs (12 atoms, 96 k-points): 25 s (bands at 18 k-points) and 29 s (bands at 23 k-points) on 4 vCPUs (AMD EPYC).", "r²SCAN+SOC single point with band energies, 4 runs (12 atoms, 80 k-points): from 37 s (bands at 34 k-points) to 1.9 min (bands at 192 k-points) on 16 vCPUs (Intel Xeon), summing to 5.0 min.", "r²SCAN+SOC single point with band energies, 3 runs (12 atoms, 80 k-points): from 92 s (bands at 195 k-points) to 4.3 min (bands at 196 k-points) on 16 vCPUs (Intel Xeon), summing to 7.6 min.", "BoltzTraP2, band interpolation and Boltzmann transport, 3 runs (12 atoms, 8 bands): from 20 s to 42 s (both of those: 939 irreducible k-points) on 4 vCPUs (AMD EPYC), summing to 89 s.", "BoltzTraP2, band interpolation and search for valleys (12 atoms, 8 bands, 359 irreducible k-points): 9 s on 4 vCPUs (AMD EPYC).", "Together these used 3.6 vCPU-hours."]}}